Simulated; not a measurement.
{"formula": "Sr2TmTaO6", "space_group": "P2_1/c", "property": "electronic permittivity and Born charges", "method": {"name": "HSE06 perturbation theory, with the ions held, on the structure from r²SCAN", "program": "our DFT code", "known_error": "In our tests of HSE06 on 19 crystals without moments, the electronic permittivity was typically 2% from the measured one, and at worst 35% too low, but no tested crystal had 4f in the core."}, "notes": ["The indices and the reflectance, at normal incidence, hold well below the gap and above the vibrations, and the polarisability is by Clausius and Mossotti's relation. A single permittivity is a mean over directions, and the single index and the reflectance follow from the mean electronic permittivity. The principal indices are listed lowest first, and the birefringence is their spread.", "Tensors have x along a and y in the plane of a and b, and a Born tensor is that of the atom at its site's listed position, with a row for each direction of the field. An element's sites are numbered in the structure's order.", "The structure's stability wasn't tested in HSE06.", "The values leave out spin–orbit coupling.", "The remaining notes are on the crystal's structure and ground state.", "Tm is calculated as trivalent, with its 4f electrons held in the core, so their moment and levels are left out. Its PAW file is pslibrary's, regenerated with an added f projector that was set by agreement with VASP.", "Tm's empty 4f level may really lie below the conduction band, and narrow the gap.", "The gap in r²SCAN is usually too narrow, unless a real 4f level lies inside it.", "The ground state's values with spin–orbit coupling are our DFT code's without it, plus the changes that VASP finds in r²SCAN, since our DFT code can't add it with our PAW files that hold 4f electrons in the core."], "caution": "Some of these results are doubtful; see the notes after them.", "values": {"electronic_permittivity": 3.84, "refractive_index": 1.96, "principal_refractive_indices": [1.957, 1.96, 1.965], "birefringence": 0.008, "reflectance_below_the_gap": 0.105, "electronic_polarisability_Å3_per_formula_unit": 16.0, "electronic_permittivity_tensor": [[3.86, 0, -0.01], [0, 3.84, 0], [-0.01, 0, 3.83]], "born_charges_e": [{"site": "Sr", "mean": 2.49, "tensor": [[2.54, -0.12, -0.05], [-0.13, 2.47, 0.03], [0.03, 0.06, 2.46]]}, {"site": "Tm", "mean": 4.39, "tensor": [[4.39, -0.26, 0.39], [0.18, 4.39, 0.06], [-0.3, 0.12, 4.39]]}, {"site": "Ta", "mean": 6.49, "tensor": [[6.51, -0.19, -0.27], [0.05, 6.47, -0.09], [0.13, -0.09, 6.5]]}, {"site": "O1", "mean": -2.65, "tensor": [[-1.95, -0.02, -0.29], [-0.07, -1.76, 0.09], [-0.27, 0.08, -4.23]]}, {"site": "O2", "mean": -2.64, "tensor": [[-3.21, 1.19, 0.14], [1.19, -2.89, -0.08], [0.17, -0.07, -1.83]]}, {"site": "O3", "mean": -2.64, "tensor": [[-2.83, -1.17, 0.14], [-1.21, -3.26, 0.22], [0.16, 0.23, -1.84]]}]}, "structure": {"cell": {"a": 5.78, "b": 5.832, "c": 10.015, "beta": 125.1}, "sites": [["Sr", "4e", 0.2569, 0.0323, 0.7498], ["Tm", "2a", 0, 0, 0], ["Ta", "2d", 0.5, 0, 0.5], ["O", "4e", 0.188, 0.0195, 0.263], ["O", "4e", 0.2655, 0.7021, 0.0384], ["O", "4e", 0.3409, 0.2262, 0.0409]], "relaxed_in": "r²SCAN", "starting_structure": "a measured one from the Crystallography Open Database"}, "ground_state": {"method": "r²SCAN", "program": "our DFT code", "energy_above_hull_meV_per_atom": 0, "magnetic_order_without_4f_moments": "none"}, "notes_on_the_results": {"notes": ["The field's k-mesh was a little too coarse. So HSE06's response is corrected by two thirds of the change that r²SCAN shows from that mesh to a converged one, since HSE06's electronic permittivity changed by about that share in our tests. Uncorrected, the mean electronic permittivity is 3.79.", "The remaining notes are on the crystal's structure and ground state.", "Learned potentials relaxed some other structures of this formula and put them higher, and DFT didn't calculate them, so one may still be lower."]}, "run_times": {"this_property": ["Our DFT code, HSE06 single point (20 atoms, 8 k-points): 35 s on 16 vCPUs (AMD EPYC).", "Our DFT code, HSE06 DFPT permittivity and Born charges with their ground state (20 atoms, 8 k-points): 6.2 min on 16 vCPUs (AMD EPYC).", "Our DFT code, r²SCAN DFPT permittivity and Born charges with their ground state, 2 runs (20 atoms): 38 s (8 k-points) and 2.5 min (36 k-points, 144-point k-mesh for the field's response in a reduced basis) on 16 vCPUs (AMD EPYC).", "Together these used 2.6 vCPU-hours."]}}